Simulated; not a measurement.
{"formula": "Ga2Sn2S5", "space_group": "Pna2_1", "property": "relaxed structure and formation energy", "method": {"name": "r²SCAN", "program": "dft", "known_error": "On compounds other than oxides and halides in our tests, it missed measured formation enthalpies by 0.06 eV per atom and volumes by 1.6% on average. Its competing phases and elements may have used any of our builds. Put on one zero, their energies agreed within 0.13 meV per atom in nine of ten, but about one magnetic run in fifty ended in another state."}, "notes": ["A learned potential took the relaxation's first steps, and DFT finished it. No distortion of lower symmetry was looked for, except any that an order of spins or orbitals brings, so the crystal may be unstable against one.", "The values with spin–orbit coupling rest on a further run, with no atom moved. All the others leave it out.", "The hull is built from a list of measured and predicted phases of these elements, in the same method. Most of those were relaxed by a learned potential and then loosely by DFT, which in a few left the potential's cell as it was.", "A label such as Ga1 counts that element's sites, in the structure's order.", "Our list of phases has no other structure of this formula, so none was compared.", "The gap in r²SCAN is typically 20 to 30% too narrow, by our tests."], "values": {"formation_energy_eV_per_atom": -0.686, "energy_above_hull_meV_per_atom": 0, "cohesive_energy_eV_per_atom": 3.68, "band_gap_eV": 1.98, "gap_is_direct": false, "least_direct_gap_eV": 2.06, "density_g_per_cm3": 4.09, "volume_Å3_per_atom": 24.22, "magnetic_order": "none", "formation_energy_with_spin_orbit_eV_per_atom": -0.681, "band_gap_with_spin_orbit_eV": 1.93, "least_direct_gap_with_spin_orbit_eV": 2.01, "dimensions_of_bonding": 3, "is_polar": true, "nearest_neighbours_Å": {"Ga–S": 2.25, "Sn–S": 2.63}, "neighbours": {"Ga1 and Ga2": "4 S at 2.25 to 2.31 Å [GaS₄ tetrahedron, angles 101 to 117°]", "Sn1 and Sn2": "4 S (3 at 2.63 to 2.74 and 1 at 3.17 to 3.19 Å) [SnS₄, all to one side, with angles of 74 to 159°; more S from 3.40 Å]", "S1": "1 Ga at 2.30 Å and 3 Sn (1 at 2.64, 1 at 2.71 and 1 at 3.17 Å)", "S2": "1 Ga at 2.30 Å and 2 Sn at 2.63 and 2.65 Å", "S3 and S4": "2 Ga at 2.29 to 2.31 Å (109 to 113° apart) and 1 Sn at 2.67 to 2.74 Å", "S5": "2 Ga at 2.25 and 2.26 Å (109° apart) and 1 Sn at 3.19 Å"}, "shortest_distances_of_other_pairs_Å": {"Sn–Sn": 3.56, "Ga–Sn": 3.57, "Ga–Ga": 3.66}, "lowest_mixture_of_other_formulas": [{"formula": "Ga4SnS7", "space_group": "Pc", "share_of_atoms": 0.667, "formation_energy_eV_per_atom": -0.777}, {"formula": "SnS", "space_group": "Pnma", "share_of_atoms": 0.333, "formation_energy_eV_per_atom": -0.488, "structure_is_from": "the Materials Project"}], "energy_above_that_mixture_meV_per_atom": -6}, "measured": ["Measured at an unlisted temperature: a = 12.410 Å, b = 6.220 Å and c = 10.880 Å (Acta Crystallographica C 39, 814, 1983; COD 2020143). The relaxed volume is 3.8% larger. In the measured cell, the relaxed fractional coordinates put every atom within 0.11 Å of its measured place.", "Measured on Ga2Sn2S5 (orthorhombic): band gap 2.14 eV.", "Measured on Ga2Sn2S5 (orthorhombic): band gap 2.02 eV.", "Measured: density 4.241 g/cm³ (orthorhombic, X-ray density).", "Measured: density 4.23 g/cm³ (orthorhombic, X-ray density).", "Measured: density 4.25 g/cm³ (orthorhombic, calculated from X-ray cell).", "Measured: volume 23.33 Å³/atom (diffraction)."], "structure": {"cell": {"a": 12.554, "b": 6.328, "c": 10.973}, "sites": [["Ga", "4a", 0.1815, 0.1546, 0], ["Ga", "4a", 0.2307, 0.6471, 0.1663], ["Sn", "4a", 0.0215, 0.4469, 0.5256], ["Sn", "4a", 0.0377, 0.0496, 0.297], ["S", "4a", 0.0059, 0.1438, 0.0588], ["S", "4a", 0.0597, 0.6469, 0.2416], ["S", "4a", 0.1736, 0.9802, 0.8157], ["S", "4a", 0.2131, 0.4904, 0.6424], ["S", "4a", 0.228, 0.4956, 0.9799]], "relaxed_in": "r²SCAN", "before_relaxation": {"source": "a measured one from the Crystallography Open Database", "space_group": "Pna2_1", "cell": {"a": 12.41, "b": 6.22, "c": 10.88}, "sites": [["Ga", "4a", 0.1804, 0.145, 0], ["Ga", "4a", 0.2321, 0.6374, 0.1695], ["Sn", "4a", 0.0212, 0.4455, 0.527], ["Sn", "4a", 0.0452, 0.0508, 0.3004], ["S", "4a", 0.0031, 0.138, 0.0578], ["S", "4a", 0.0595, 0.6377, 0.246], ["S", "4a", 0.1711, 0.964, 0.8156], ["S", "4a", 0.2142, 0.4879, 0.6471], ["S", "4a", 0.2271, 0.4934, 0.9778]]}}, "notes_on_the_results": {"notes": ["Through its 4 S, Ga1 shares edges with 2 Sn, and corners with 3 Ga (Ga–S–Ga 109 to 113°) and 2 Sn. Through its 4 S, Ga2 shares an edge with 1 Sn, and corners with 3 Ga (Ga–S–Ga 109 to 113°) and 3 Sn. Through its 4 S, Sn1 shares edges with 2 Ga, and corners with 2 Ga and 3 Sn (Sn–S–Sn 103 to 113°). Through its 4 S, Sn2 shares an edge with 1 Ga, and corners with 3 Ga and 5 Sn (Sn–S–Sn 103 to 145°).", "The formation energy is relative to α-Ga, grey Sn and orthorhombic S₈.", "The relaxed crystal is itself among the listed phases, one from the Materials Project, and the Materials Project or the COD lists a sample in its space group.", "No moments survive from a start with parallel spins.", "The band gap is indirect, from a point near k = (0, 0.16, 0) to a point near k = (0.36, 0.32, 0.02). At their nearest, the two edges' k-points lie 0.24 Å⁻¹ apart. The least direct gap lies at a point near k = (0, 0.27, 0). Here k is in the reciprocal axes of the conventional cell."]}, "run_times": {"relaxation_and_ground_state": ["The learned potential PET-MAD, first guess at the structure, which DFT may not use (36 atoms): 17 s on 4 vCPUs (AMD EPYC).", "r²SCAN single point, 2 runs (36 atoms): 21 s (12 k-points, spin-polarised) and 22 s (54 k-points) on 16 vCPUs (AMD EPYC).", "r²SCAN single point (36 atoms, 8 k-points): 23 s on 4 vCPUs (AMD EPYC).", "r²SCAN relaxation (36 atoms, 12 k-points, 6 steps): 23 s on 16 vCPUs (AMD EPYC).", "r²SCAN single point with band energies, 3 runs (36 atoms, 12 k-points): from 25 s (bands at 17 k-points) to 38 s (bands at 40 k-points) on 16 vCPUs (AMD EPYC), summing to 94 s.", "r²SCAN+SOC single point with band energies (36 atoms, 8 k-points, bands at 15 k-points): 65 s on 16 vCPUs (AMD EPYC).", "Together these used 63 vCPU-minutes."]}}